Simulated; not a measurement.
{"formula": "ZnAu2GeTe4", "space_group": "I-42m", "property": "Mössbauer parameters", "of": {"nucleus": "197Au"}, "method": {"name": "r²SCAN+rVV10", "program": "dft", "known_error": "Those of linear gold(I) were 11 to 38% too small, and those of square-planar gold(III) up to 1.9 mm/s off, most of all where the measured one is near zero."}, "notes": ["Spin–orbit coupling is left out, which can move the gradients at and beside Au and Te. In our tests it moved some heavy elements' by next to nothing, and Bi's in Bi₂Se₃ by over half."], "structure": {"cell": {"a": 6.155, "c": 12.488}, "sites": [["Zn", "2a", 0, 0, 0], ["Au", "4d", 0, 0.5, 0.25], ["Ge", "2b", 0, 0, 0.5], ["Te", "8i", 0.2488, 0.2488, 0.3772]], "relaxed_in": "r²SCAN+rVV10", "starting_structure": "a calculated one from the Open Quantum Materials Database"}, "values": {"sites": {"Au": {"isomer_shift_mm_per_s": null, "quadrupole_splitting_mm_per_s": -0.36, "Vzz_1e21_V_per_m2": -3.38, "asymmetry": 0, "Vzz_axis": "along c"}}}, "ground_state": {"method": "r²SCAN+rVV10", "program": "dft", "energy_above_hull_meV_per_atom": 99, "magnetic_order": "none"}, "notes_on_the_results": {"notes": ["The parameters are for atoms at rest. Velocities are for the γ ray of 77.3 keV. The splitting has the sign of eQVzz, for the ground level's tabulated quadrupole moment Q of +547 mb (Stone, IAEA, INDC(NDS)-0833, 2021).", "At Au the isomer shift comes out as −0.12 mm/s.", "By Löwdin's projections in the DFT code, Au's d orbitals hold 9.78 electrons, and dxy + dx²−y² − (dxz + dyz)/2 − dz² is −0.01, with z along the axis of Vzz. These counts move charge from anions to cations, so they compare only between sites with like neighbours, and to about 0.03 electron. A positive imbalance makes Vzz more positive, but uneven p orbitals, which aren't counted, often outweigh it.", "The isomer shift is against a source in Pt, from the density at the nucleus by a straight line that is fitted to the measured shifts of 12 sites. It misses those by nearly a fifth of their range, so the shift isn't given as a value."]}, "run_times": {"this_property": ["r²SCAN+rVV10 single point with electric field gradients (8 atoms, 2,025 k-points): 3.2 min on 4 vCPUs (Intel Xeon).", "r²SCAN+rVV10 single point with electric field gradients on a coarser k-mesh as a check (8 atoms, 864 k-points): 82 s on 4 vCPUs (Intel Xeon).", "r²SCAN+rVV10 single point (8 atoms, 392 k-points): 49 s on 4 vCPUs (AMD EPYC).", "Together these used 22 vCPU-minutes."]}}